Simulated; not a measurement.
{"formula": "Fe6AlSi", "space_group": "P4/mmm", "property": "plasma frequency and Fermi velocity", "method": {"name": "r²SCAN", "program": "The DFT code and BoltzTraP2 26.3.1", "known_error": "In our tests on 28 metals, its plasma frequencies missed the measured ones by 13% in the median and were mostly too high, most of all in the magnets Fe and FeSn, at 1.7 and 2.6 times the measured."}, "notes": ["BoltzTraP2 interpolated the bands from 1296 irreducible k-points. The sums over the Fermi surface are at 300 K, without spin–orbit coupling. The plasma frequency is Drude's, unscreened. All electrons are taken to have one mean free path λ, which isn't calculated. Correlations that make electrons heavier are left out.", "These are the figures of the magnetic order that is given, and can change much with that order.", "The remaining notes are on the crystal's structure and ground state.", "r²SCAN puts the magnetic metals Cr, Fe and Co too low in energy beside many of their compounds, so one that has been made can seem unstable, most of all where that element is among its competing phases.", "r²SCAN can give a metal moments that are too large, or that the real one lacks, and can choose the wrong order."], "caution": "The crystal's structure or ground state is in some doubt; see the notes after the results.", "structure": {"cell": {"a": 4.186, "c": 5.356}, "sites": [["Fe", "1a", 0, 0, 0], ["Fe", "1d", 0.5, 0.5, 0.5], ["Fe", "4i", 0, 0.5, 0.2398], ["Al", "1b", 0, 0, 0.5], ["Si", "1c", 0.5, 0.5, 0]], "relaxed_in": "r²SCAN", "starting_structure": "a calculated one from the Open Quantum Materials Database"}, "values": {"plasma_frequency_eV": 5.64, "rms_fermi_velocity_1e5_m_per_s": 4.77, "resistivity_times_mean_free_path_1e-16_ohm_m2": 9.35, "lowest_plasma_frequency_eV": 5.3, "highest_plasma_frequency_eV": 5.81, "resistivity_times_mean_free_path_along_best_axis_1e-16_ohm_m2": 9.08, "resistivity_times_mean_free_path_along_worst_axis_1e-16_ohm_m2": 9.5, "spin_polarisation_of_current_percent": 70}, "ground_state": {"method": "r²SCAN", "program": "dft", "energy_above_hull_meV_per_atom": 22, "magnetic_order": "ferromagnetic"}, "notes_on_the_results": {"notes": ["The plasma frequency is 5.81 eV in the ab plane and 5.30 along c, with a root mean square of 5.64.", "The resistivity times λ is 9.50 × 10⁻¹⁶ Ω m² in the ab plane and 9.08 along c, with a harmonic mean of 9.35.", "The mean plasma frequency is 5.20 eV for the majority spin and 2.20 eV for the minority spin, which add in squares. In these sums the two spins have 0.18 and 0.44 states per eV and atom, with root-mean-square velocities of 8.12 and 2.21 × 10⁵ m/s. With one relaxation time, the current's spin polarisation is 70%, in favour of the majority spin.", "The remaining notes are on the crystal's structure and ground state.", "Another structure of this formula, one built by analogy with a form of Ni₆AlSi, in space group P4/mmm too but with its atoms arranged differently, lies 13 meV per atom below the crystal."]}, "run_times": {"this_property": ["r²SCAN single point with band energies, 9 runs (8 atoms, 972 k-points, spin-polarised): from 9 s (bands at 90 k-points) to 54 s (bands at 320 k-points) on 16 vCPUs, summing to 3.0 min.", "BoltzTraP2, band interpolation and Boltzmann transport, 4 runs (8 atoms, 13 bands): from 26 s (90 irreducible k-points) to 35 s (1,296 irreducible k-points) on 4 vCPUs (Intel Xeon), summing to 1.9 min.", "Together these used 55 vCPU-minutes."]}}